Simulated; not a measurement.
{"formula": "As2Se2S", "space_group": "R-3m", "property": "phonon spectrum", "method": {"name": "harmonic phonons by finite displacements in r²SCAN+rVV10", "program": "Our DFT code for the forces and phonopy 4.13 for the interpolation, with our own scripts for the force constants and sums", "known_error": "In our tests of r²SCAN, 11 of 136 crystals with a measured structure had an imaginary mode, and in 7 crystals whose lowest mode was at 20i to 73i cm⁻¹, VASP's lay within 9 cm⁻¹ of it."}, "notes": ["The force constants are from frozen waves at 4 distinct wavevectors, on a superlattice that is at least 7 Å across.", "The LO–TO splitting is from Born charges and ε∞ found by perturbation theory in our DFT code with r²SCAN.", "The optical frequencies at Γ are without the shift of the longitudinal modes.", "The zone's boundary is listed only where a wave doubles the cell.", "The dispersion's lines are in the reciprocal axes of the conventional cell, and run from Γ up to the wave that doubles the primitive cell. A point with * is interpolated, which is least sure for the lowest branches, and can make a real mode imaginary. At ζ = 0 the longitudinal modes have their shift for that direction. On a superlattice under 10 Å across, a low mode with * can be off by half or more, as one was in our test of HfVGe.", "A negative frequency is an imaginary one.", "Wavevectors q are in the reciprocal axes of the conventional cell."], "caution": "Some of these results are doubtful; see the notes after them.", "values": {"has_imaginary_modes": true, "most_imaginary_frequency_cm-1": -52, "most_imaginary_at": "q = (0, 1/2, 1)", "highest_frequency_cm-1": 286, "optical_frequencies_at_gamma_cm-1": [55, 55, 59, 59, 103, 157, 157, 206, 206, 224, 258, 267], "highest_longitudinal_frequency_at_gamma_cm-1": 281, "frequencies_at_zone_boundary_cm-1": {"q = (0, 1/2, 1)": [-52, 51, 79, 94, 100, 106, 123, 125, 129, 149, 187, 204, 212, 221, 240], "q = (1/2, 0, 1/2)": [-48, 31, 82, 94, 96, 102, 124, 130, 130, 148, 181, 204, 211, 220, 240], "q = (0, 0, 3/2)": [16, 16, 35, 57, 57, 84, 84, 94, 153, 153, 206, 206, 224, 266, 286]}, "dispersion_cm-1": {"(ζ, 0, 0)": {"ζ = 0": [0, 0, 0, 55, 59, 59, 103, 157, 157, 186, 205, 224, 249, 258, 267], "ζ = 3/8*": [-34, 56, 71, 86, 109, 111, 124, 133, 140, 162, 183, 197, 214, 218, 249], "ζ = 3/4*": [39, 68, 69, 70, 101, 116, 117, 130, 166, 186, 192, 198, 220, 239, 260], "ζ = 9/8*": [24, 44, 62, 62, 81, 90, 92, 149, 170, 178, 200, 216, 232, 264, 264], "ζ = 3/2": [-52, 51, 79, 94, 100, 106, 123, 125, 129, 149, 187, 204, 212, 221, 240]}, "(ζ, ζ, 0)": {"ζ = 0": [0, 0, 0, 55, 59, 59, 103, 157, 157, 186, 205, 224, 249, 258, 267], "ζ = 1/6*": [39, 50, 77, 86, 106, 117, 117, 132, 169, 176, 187, 192, 212, 232, 252], "ζ = 1/4*": [37, 50, 90, 91, 110, 125, 125, 129, 152, 161, 175, 188, 193, 213, 226], "ζ = 1/3*": [45, 48, 93, 94, 125, 126, 131, 136, 140, 165, 173, 173, 194, 204, 204], "ζ = 1/2": [-52, 51, 79, 94, 100, 106, 123, 125, 129, 149, 187, 204, 212, 221, 240]}, "(0, 0, ζ)": {"ζ = 0": [0, 0, 0, 55, 55, 59, 59, 103, 157, 157, 205, 205, 225, 267, 281], "ζ = 3/8*": [7, 7, 12, 58, 58, 60, 60, 102, 156, 156, 206, 206, 225, 267, 282], "ζ = 3/4*": [12, 12, 24, 58, 58, 70, 70, 99, 155, 155, 206, 206, 225, 266, 283], "ζ = 9/8*": [15, 15, 32, 58, 58, 80, 80, 96, 154, 154, 206, 206, 225, 266, 285], "ζ = 3/2": [16, 16, 35, 57, 57, 84, 84, 94, 153, 153, 206, 206, 224, 266, 286]}}, "density_of_states": {"bin_width_cm-1": 20, "percent_of_modes": [1, 3, 6, 8, 10, 10, 13, 7, 7, 12, 10, 5, 4, 2, 0], "percent_imaginary": 2.2}, "mean_frequency_cm-1": null, "zero_point_energy_meV_per_atom": null, "vibrational_entropy_J_per_K_mol_atoms": null, "isochoric_heat_capacity_J_per_K_mol_atoms": null}, "structure": {"cell": {"a": 3.718, "c": 27.74}, "sites": [["As", "6c", 0, 0, 0.3924], ["Se", "6c", 0, 0, 0.2212], ["S", "3a", 0, 0, 0]], "relaxed_in": "r²SCAN+rVV10", "starting_structure": "a calculated one from the Alexandria database"}, "ground_state": {"method": "r²SCAN+rVV10", "program": "our DFT code", "energy_above_hull_meV_per_atom": 46, "magnetic_order": "none"}, "notes_on_the_results": {"notes": ["There are imaginary modes at 2 of the 4 wavevectors that were calculated. The lowest calculated mode is 52i cm⁻¹ at q = (0, 1/2, 1). It has 86% of its kinetic energy on As. As moves furthest. So the crystal would distort at 0 K, unless zero-point motion prevents it. Heat can make such a structure stable, which harmonic phonons can't show.", "The sums over the modes don't count as values, since they need every mode to be real. With every imaginary mode, which is 2.2% of all, taken as a real one of the same size, the sums over the zone give a mean frequency of 140 cm⁻¹, a zero-point energy of 26.0 meV per atom, and at 298 K an entropy of 38.9 and a heat capacity of 23.8 J/(K·mol of atoms).", "The remaining notes are on the crystal's structure and ground state.", "Another structure of this formula, one from our own calculations in space group P1, lies 44 meV per atom below the crystal.", "At its size, the gap in r²SCAN+rVV10 is typically 20 to 40% too narrow, by our tests, and can be under half the real one."]}, "run_times": {"this_property": ["Our DFT code, r²SCAN+rVV10 single point (5 atoms, 784 k-points): 13 s on 4 vCPUs (AMD EPYC).", "Our DFT code, r²SCAN+rVV10 single point, 22 runs: from 15 s (5 atoms, 784 k-points) to 32 s (10 atoms, 392 k-points) on 16 vCPUs (AMD EPYC), summing to 8.9 min.", "Our DFT code, r²SCAN DFPT permittivity and Born charges with their ground state (5 atoms, 432 k-points, further k-points of its own for the field's response): 43 s on 16 vCPUs (AMD EPYC).", "phonopy, phonon spectrum and thermal properties from given force constants (5 atoms): 3 s on 4 vCPUs (AMD EPYC).", "phonopy, phonon density of states from given force constants (5 atoms): 2 s on 4 vCPUs (AMD EPYC).", "phonopy, phonon dispersion from given force constants (5 atoms): 2 s on 4 vCPUs (AMD EPYC).", "Together these used 2.6 vCPU-hours."]}}